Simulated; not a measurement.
{"material": "amorphous Ti₄₅Ge₃₂Nb₂₃ oxide", "family": "optical oxide films and glasses", "design": {"base": "Ti", "second": "Ge", "second_percent": 32, "third": "Nb", "third_percent": 23, "fourth": null, "fourth_percent": 0}, "nominal_atomic_percent": {"Ge": 10.27, "Nb": 7.38, "O": 67.9, "Ti": 14.45}, "method": "The learned potential PET-MAD-S 1.6 cooled 6 melts of about 100 atoms (starting temperature 3000 to 3700 K) at 66 to 81 K/ps, with its pressure corrected to DFT's, to 45% of their starting temperature, and then to 300 K in a few ps. r²SCAN+rVV10 then relaxed each glass's atoms and volume at 0 K. Springs kept the hot anions from pairing. So fast a quench leaves more disorder than a real glass has, and the composition may really crystallise or unmix. VASP then calculated the cells in r²SCAN+rVV10 at one k-point, without spin. A cell counts as relaxed if no force is over 0.15 eV/Å. A learned potential proposes how the ions follow a strain or a field, and directions in which it slides are pinned. That can leave one cell's modulus a fifth too high. The moduli are Voigt's averages, an upper bound. Neighbours are counted within 1.32 times the cation's usual distance to its three nearest anions, and their means are over the cations. The mean bond length averages each kind of bond's median. The formation energy is from the elements' crystals and molecules, whose runs had their own cutoff and k-meshes, with no correction. The electrons' responses are plain r²SCAN's. The spectrum is of independent electrons on a finer mesh, with the empty bands raised by HSE06's shift. Tauc's line is fitted where α is 30,000 to 200,000 per cm, and no gap is given where it ends well below the cells' lowest transitions. The index is at 633 nm, from ε∞ in a finite field, with that spectrum's dispersion.", "check_against_measurements": {"summary": "Against measurements on dense films and bulk glasses of oxides and oxynitrides, this method's mean error, and its root-mean-square error in a change, were: density 1% low and 5% (45 cases); Young's modulus 18% low and 21% (29 cases); index 1% high and 3% (34 cases); dielectric constant κ 3% low and 37% (76 cases); Tauc gap 13% low and 23% (31 cases, and 1 with no value). Over amorphous materials of all sorts, they were 1% high and 2% for 50 bond lengths, and 1% high and 13% for 53 coordination numbers. No formation energy or thermal conductivity was compared.", "properties": {"density": {"bar": "met", "least_change_taken_as_resolved": "12%"}, "Young's modulus": {"bar": "missed, with an error in a change of 21% (23% among films), against a bar of 11% and 64% for predicting no change", "least_change_taken_as_resolved": "26%"}, "refractive index": {"bar": "missed, with an error in a change of 4.1% among films, against a bar of 3.5% and 19% for predicting no change", "least_change_taken_as_resolved": "7%"}, "dielectric constant κ": {"bar": "missed, with an error in a change of 37% (45% among films), against a bar of 15% and 90% for predicting no change", "least_change_taken_as_resolved": "57%"}, "Tauc gap": {"bar": "missed, with an error in a change of 23%, against a bar of 9% and 39% for predicting no change", "least_change_taken_as_resolved": "26%"}, "mean bond length": {"bar": "missed, with an error in a change of 2.7% among films, against a bar of 2% and 22% for predicting no change", "least_change_taken_as_resolved": "4%"}, "mean coordination number": {"bar": "missed, with an error in a change of 13% (15% among films), against a bar of 10% and 69% for predicting no change", "least_change_taken_as_resolved": "17%"}}}, "density_g_per_cm3": {"mean": 4.15, "standard_error": 0.054, "cells": 6}, "youngs_modulus_gpa": {"mean": 86.086, "standard_error": 3.794, "cells": 6}, "refractive_index": {"mean": 2.116, "standard_error": 0.005, "cells": 4}, "static_dielectric_constant": {"mean": 17.574, "standard_error": 0.762, "cells": 4}, "tauc_gap_ev": {"mean": 4.221, "standard_error": 0.04, "cells": 4}, "mean_coordination": {"mean": 5.078, "standard_error": 0.071, "cells": 6}, "mean_bond_length_angstrom": {"mean": 1.887, "standard_error": 0.008, "cells": 6}, "formation_energy_ev_per_atom": {"mean": -2.677, "standard_error": 0.007, "cells": 6}, "reuss_lower_bound_on_youngs_modulus_gpa": 72.399, "neighbours": {"Ge": {"O": {"number": 4.242, "median_distance_angstrom": 1.764}}, "Nb": {"O": {"number": 5.886, "median_distance_angstrom": 1.977}}, "O": {"Ge": {"number": 0.645, "median_distance_angstrom": 1.764}, "Nb": {"number": 0.635, "median_distance_angstrom": 1.977}, "Ti": {"number": 1.123, "median_distance_angstrom": 1.906}}, "Ti": {"O": {"number": 5.264, "median_distance_angstrom": 1.906}}}, "spectrum": {"note": "Near and below the gap it includes the defect states that so fast a quench leaves.", "photon_energy_ev": [3.2, 3.7, 4.2, 4.7, 5.2, 5.7, 6.2, 6.7, 7.2], "epsilon_2": [0.0, 0.0, 0.023, 0.705, 2.761, 4.7, 5.105, 4.957, 4.653]}, "notes_on_the_results": {"remarks": ["HSE06's highest filled and lowest empty levels at Γ, which may be a defect's, lie 4.38, 3.94, 4.27, 4.18 eV apart in the cells. It puts the six levels on each side of the gap 1.19 eV further apart, on average, than r²SCAN does.", "Tauc's line is fitted to the cells' mean r²SCAN spectrum of independent electrons, raised by that much, where α is 30,000 to 200,000 cm⁻¹. α first reaches 10,000 cm⁻¹ at 4.40 eV and 100,000 cm⁻¹ at 4.85 eV.", "The cells' own indices are 2.114, 2.107, 2.130, 2.114, and those cells' mean density is 4.107 g/cm³."]}, "run_times": ["melt and quench on the learned potential PET-MAD-S 1.6 (with VASP's single points, to correct its pressure), 6 runs (99 to 103 atoms): 8,235 to 9,207 s each on 4 vCPUs (AMD EPYC).", "r²SCAN+rVV10 relaxation in VASP, 6 runs (99 to 103 atoms): 920 to 2,580 s each on 16 vCPUs (AMD EPYC).", "r²SCAN response to a field in VASP, 4 runs (99 to 103 atoms): 2,507 to 3,338 s each on 16 vCPUs (AMD EPYC).", "r²SCAN+rVV10 force constants in VASP, 4 runs (99 to 103 atoms): 1,144 to 1,951 s each on 16 vCPUs (AMD EPYC, Intel Xeon).", "r²SCAN+rVV10 elastic constants in VASP, 6 runs (99 to 103 atoms): 2,133 to 2,699 s each on 16 vCPUs (AMD EPYC, Intel Xeon).", "HSE06 levels in VASP, 4 runs (99 to 103 atoms): 260 to 762 s each on 16 vCPUs (AMD EPYC, Intel Xeon).", "r²SCAN optical spectrum in VASP, 4 runs (99 to 103 atoms): 501 to 1,717 s each on 16 vCPUs (AMD EPYC)."]}